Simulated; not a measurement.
{"formula": "C", "space_group": "Fd-3m", "property": "point defect", "of": {"defect": "interstitial Na"}, "method": {"name": "HSE06 supercell at one k-point, with the atoms relaxed from where r²SCAN left them after a search in PBEsol, and corrected for its size, with r²SCAN's changes of energy in a larger supercell of 280 atoms", "program": "VASP 6.6.1, with our DFT code for the band gap and the permittivities, and pydefect 0.10.1 for the correction", "known_error": "This sort of defect wasn't checked systematically, but donors' levels deeper than 0.1 eV were 0.3 eV from measured ones on average, and anion vacancies' 0.5 eV; those tests had no larger supercell and no relaxation in the hybrid. This method failed a later check on impurities of many sorts, though it would have passed without the cases in Ge. It missed 11 of 52 measured levels, and we allowed at most a fifth. With each missed one put at a band edge, it was off by 17% of the gap on average, and a guess of mid-gap by 24%. That leaves out 54 more, which it hadn't settled or hadn't been run for. Of the 33 in hosts other than Ge it missed 2, and was off by 9%, against that guess's 24%."}, "notes": ["Charges from +1 to −3 were calculated, in a supercell of 128 atoms whose images lie 10.1 Å apart. There, at one mean-value k-point, away from Γ, VASP relaxed seven defect structures with PBEsol, and then, with r²SCAN, the best at each charge that the defect held. A relaxation stops, often at its first step in the second functional, once it is predicted to gain under 4 meV more in the first or 8 meV in the second, and that gain is counted. One that runs out of steps may have up to 50 meV left. The size correction (after Kumagai and Oba) uses a static permittivity of 5.8.", "The remaining notes are on the crystal's structure and ground state.", "A real form can lie above another if it is made at high pressure or temperature. DFT can also misrank two forms, as r²SCAN puts rutile above anatase, and hcp Co above bcc.", "The gap in r²SCAN is typically 20 to 30% too narrow, by our tests."], "caution": "Some of these results are doubtful; see the notes after them.", "structure": {"origin_choice": 2, "cell": {"a": 3.56}, "sites": [["C", "8a", 0.125, 0.125, 0.125]], "relaxed_in": "r²SCAN", "starting_structure": "a measured one from the Crystallography Open Database"}, "values": {"host_band_gap_eV": 5.3, "stable_charges": [1, 0], "further_charges_may_be_stable": true, "transition_levels": [{"charges": "+1/0", "above_valence_band_eV": 3.91, "below_conduction_band_eV": 1.4}], "capture_of_a_carrier": {"charge_before": 0, "captures": "hole", "zero_phonon_line_eV": 3.91, "relaxation_energy_eV": 1.28, "mean_phonon_energy_meV": 58, "huang_rhys_factor": 22.3, "classical_barrier_to_nonradiative_capture_eV": 1.34, "emission_peak_if_radiative_eV": 2.62, "emission_width_at_300_K_eV": 0.71}}, "ground_state": {"method": "r²SCAN", "program": "our DFT code", "energy_above_hull_meV_per_atom": 113, "magnetic_order": "none"}, "notes_on_the_results": {"notes": ["VASP then relaxed the perfect cell and five of the defect's structures in HSE06, on the same lattice. The perfect cell's atoms hardly moved. The valence-band top is the perfect cell's highest level, moved by r²SCAN's step from its k-point to the true top, and the gap of 5.3 eV is HSE06's by our DFT code.", "The study in r²SCAN has these doubts. A charge more negative than 0 would be unusual for this defect, and isn't counted. Whether a charge more negative than 0 is stable isn't known, since that turns on an energy that this method can't give. The hybrid started only from its structures, so a level beside a charge of −1 isn't settled here either.", "With r²SCAN, VASP also relaxed the states that are stable or nearly so in a larger supercell, of 280 atoms whose images lie 12.8 Å apart, and corrected them likewise. That changed their energies by −0.14 eV at +1, −0.30 eV at 0, −0.56 eV at −1 and −0.55 eV at −2. HSE06 wasn't run in that cell, and its energies at those charges are given the same changes. A still larger cell might move a level by up to as much again, either way.", "As the Fermi level rises through the gap, the defect's charge seems to go from +1 to 0, then −1. (+1/0) lies 3.91 eV above the valence-band top and 1.40 eV below the conduction-band bottom. (0/−1) isn't settled, and came out 4.45 eV above the valence-band top and 0.86 eV below the conduction-band bottom.", "Counting from the valence-band top, the study from r²SCAN's energies, in the same gap, has (+1/0) at 3.81 eV; (0/−1) at 4.44 eV. Not all of that study's levels are settled.", "At a charge of +1, it has 10 C at 1.72 to 1.91 Å. At a charge of 0, with one unpaired electron and 73% of the atoms' spin on two C, it has 10 C at 1.73 to 2.02 Å. At a charge of −1, it has 10 C at 1.73 to 2.09 Å.", "The defect's own relaxation in HSE06 gained 0.02 eV at +1, 0.02 eV at 0, 0.03 eV at −1, 0.10 eV at −2 and 0.03 eV at −3.", "At a charge of 0 the defect can capture a hole from the valence-band top, which frees 3.91 eV. The atoms then move, by 1.8 amu^½ Å in mass-weighted distance, and give 1.28 eV to phonons, so the emission peaks at 2.62 eV. By the forces that set off that motion, the phonons' mean energy is 58 meV, and so the Huang–Rhys factor is 22. That makes the band 0.64 eV wide at half its height in the cold, and 0.71 eV at 300 K. The two states' parabolas cross 1.3 eV up, which is the classical barrier to capture without light. Any error in HSE06's gap passes into these energies. Stiff modes rule the phonons' mean energy, so the Huang–Rhys factor is a lower bound. In our one test, HSE06 put the emission of C in GaN 0.6 eV too low.", "At a charge of −1 the defect has more electrons than its kind usually holds. The extra electrons may be trapped on the host's atoms beside it, and no run shows whether they would be lower if trapped far away.", "Only its likeliest places were calculated, so a lower one may have been missed. At a charge of −1 the larger supercell changed the energy by far more than is usual, so the two cells may have relaxed to different structures, and the energies and levels there are less sure. Only the nearest neighbours are listed, so longer bonds may be left out.", "HSE06 often makes so wide a gap too narrow, by a few tenths of an eV or, in the widest, by over 2 eV, so levels may lie further from one edge or both than is given, and one just inside the true gap may be missed.", "The functionals r²SCAN, HSE06 and DD-RSH-CAM agree that this defect can turn positive (a donor level), and that it is stable at a charge of +1 and 0. A level counts here however deep it is, and needn't dope the crystal. Further charges may be stable in each. The one level that can be compared is (+1/0): r²SCAN, HSE06 and DD-RSH-CAM put it 72%, 74% and 73% of the way up their gaps, and differ by 2% of the gap. These results aren't independent: each hybrid starts from r²SCAN's structures and spins and tries no other charge, and r²SCAN takes HSE06's band edges.", "Across a series of dopants between the atoms in this crystal, r²SCAN, HSE06 and DD-RSH-CAM mostly agree on the trend of the levels that all three give as values. Among 16 dopants, 144 pairs of those levels have the same charges and lie at least 5% of the gap apart in some functional, and all three put 138 of these pairs in the same order. That leaves out any level that one of them doesn't settle, on which they may agree less. On whether a dopant can turn positive, negative, both or neither anywhere in the gap, they agree for 16 of the 16 whose stable charges all three give.", "The remaining notes are on the crystal's structure and ground state.", "Another structure of this formula, a measured one (COD 1200018) in space group R-3m, whose strongest bonds, judged by their lengths, form layers, lies 113 meV per atom below the crystal."]}, "run_times": {"this_property": ["Our DFT code, r²SCAN single point (2 atoms, 9×9×9 k-mesh): 3 s on 4 vCPUs (AMD EPYC).", "Our DFT code, HSE06 single point with band energies (2 atoms, 432 k-points, bands at 2 k-points): 3 s on 16 vCPUs (Intel Xeon).", "Our DFT code, r²SCAN single point with band energies (2 atoms, 12×12×12 k-mesh, bands at 4 k-points): 2 s on 4 vCPUs (AMD EPYC).", "Our DFT code, r²SCAN DFPT Γ-point phonons, permittivity and Born charges with their ground state (2 atoms, 9×9×9 k-mesh, further k-points of its own for the field's response): 4 s on 4 vCPUs (AMD EPYC).", "pydefect, finite-size charge corrections, 18 runs: 2 to 3 s each on 4 vCPUs (AMD EPYC), summing to 38 s.", "Its runs, timed or not, include those on the perfect crystal, and the semilocal search for the defect's structures."]}}